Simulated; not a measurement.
{"formula": "Ba3Ir(CN)3", "space_group": "P6_3/m", "property": "point defect", "of": {"defect": "Ir vacancy"}, "method": {"name": "HSE06 supercell at one k-point, with the atoms held where r²SCAN left them after a search in PBEsol, and corrected for its size", "program": "VASP 6.6.1, with our DFT code for the band gap and the permittivities, and pydefect 0.10.1 for the correction", "known_error": "This sort of defect wasn't checked systematically, but donors' levels deeper than 0.1 eV were 0.3 eV from measured ones on average, and anion vacancies' 0.5 eV."}, "notes": ["Charges from +3 to −3 were calculated, in a supercell of 60 atoms whose images lie 10.9 Å apart. There, at one mean-value k-point, away from Γ, VASP relaxed 24 defect structures with PBEsol, and then, with r²SCAN, the best at each charge that the defect held. A relaxation stops, often at its first step in the second functional, once it is predicted to gain under 4 meV more in the first or 8 meV in the second, and that gain is counted. One that runs out of steps may have up to 50 meV left. The size correction (after Kumagai and Oba) uses a static permittivity of 11.6 to 14.3 by axis.", "VASP then ran HSE06 on four of the defect's structures and on the perfect cell, with the atoms held. Those are the states that were stable in r²SCAN or might become so, and the hybrid hasn't tested any other charge. The valence-band top is the perfect cell's highest level, moved by r²SCAN's step from its k-point to the true top, and the gap of 1.1 eV is HSE06's by our DFT code. These values leave out spin–orbit coupling, which hardly changes the ground state's gap.", "Only the nearest neighbours are listed, so longer bonds may be left out."], "caution": "Some of these results are doubtful; see the notes after them.", "values": {"host_band_gap_eV": 1.14, "stable_charges": null, "transition_levels": [{"charges": "+3/+2", "above_valence_band_eV": 0.0, "below_conduction_band_eV": 1.13}, {"charges": "+2/+1", "above_valence_band_eV": 0.34, "below_conduction_band_eV": 0.79}, {"charges": "+1/-1", "above_valence_band_eV": null, "below_conduction_band_eV": null}]}, "structure": {"cell": {"a": 9.267, "c": 5.793}, "sites": [["Ba", "6h", 0.3757, 0.0715, 0.25], ["Ir", "2c", "1/3", "2/3", 0.25], ["C", "6h", 0.1477, 0.6994, 0.25], ["N", "6h", 0.0303, 0.7262, 0.25]], "relaxed_in": "r²SCAN", "starting_structure": "a calculated one from the Materials Project"}, "ground_state": {"method": "r²SCAN", "program": "our DFT code", "energy_above_hull_meV_per_atom": 0, "magnetic_order": "none"}, "notes_on_the_results": {"notes": ["As the Fermi level rises through the gap, the defect's charge seems to go from +3 to +2, then +1, then −1. (+3/+2) lies 0.00 eV above the valence-band top and 1.13 eV below the conduction-band bottom. (+2/+1) lies 0.34 eV above the valence-band top and 0.79 eV below the conduction-band bottom. (+1/−1) isn't settled: at a charge of 0, its electron might trap itself in so polar a crystal, and no distortion that would trap it was calculated. Whatever that state's energy, the charges +1 and −1 cross 1.03 eV above the valence-band top and 0.11 eV below the conduction-band bottom, so the donor level is at least that deep. The charge of −1 may not be stable at all, since the state at a charge of 0 may lie lower.", "Counting from the valence-band top, the study from r²SCAN's energies, in the same gap, has (+2/+1) at 0.25 eV; (+1/0) not settled.", "At a charge of +1, one C atom nearby moves 1.4 Å towards the site, and then has 1 C at 1.30 Å and 1 N at 1.31 Å, while one other C atom moves 0.9 Å away from the site. At a charge of +2, with one unpaired electron and 61% of the atoms' spin on three N and four Ba, its 3 nearest C (at first 1.89 Å away) move about 0.8 Å outwards. At a charge of −1, one N atom nearby moves 1.8 Å towards the site, and then has 1 C at 1.29 Å, and two C have formed a bond of 1.31 Å. At a charge of +3, its 3 nearest C (at first 1.89 Å away) move about 0.6 Å outwards.", "At a charge of +1, HSE06 leaves a force of 1.0 eV/Å, net of any in the perfect cell, on an atom, so that state might gain up to some tenths of an eV by relaxing.", "That near the valence-band top, and at so high a charge, (+3/+2) may not lie in the gap at all, given the error of the correction for the cell's size.", "In r²SCAN another spin lay about as low at a charge of +1. The hybrid wasn't run with that spin, so such a charge may be more stable than it seems here.", "The remaining notes are on the crystal's structure and ground state.", "At its size, the gap in r²SCAN is typically 20 to 40% too narrow, by our tests, and can be under half the real one."]}, "run_times": {"this_property": ["Our DFT code, r²SCAN single point (20 atoms, 36 k-points): 18 s on 4 vCPUs (AMD EPYC).", "Our DFT code, HSE06 single point with band energies (20 atoms, 45 k-points, bands at 2 k-points): 2.6 min on 16 vCPUs (AMD EPYC).", "Our DFT code, HSE06 single point (20 atoms, 45 k-points): 1.8 min on 16 vCPUs (AMD EPYC).", "Our DFT code, r²SCAN single point with band energies (20 atoms, 80 k-points, bands at 4 k-points): 19 s on 4 vCPUs (AMD EPYC).", "Our DFT code, r²SCAN DFPT Γ-point phonons, permittivity and Born charges with their ground state (20 atoms, 96 k-points, further k-points of its own for the field's response): 99 s on 16 vCPUs (AMD EPYC).", "pydefect, finite-size charge corrections, 35 runs: 2 to 4 s each on 4 vCPUs, summing to 80 s.", "Its runs, timed or not, include those on the perfect crystal, and the semilocal search for the defect's structures."]}}